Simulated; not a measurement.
{"material": "amorphous Si₀.₆B₀.₄O₁.₈ on 4H-SiC", "family": "amorphous insulators on GaN and silicon carbide", "design": {"channel": "4H-SiC", "host": "Si", "guest": "B", "share": 0.4, "nitrogen": 0}, "what": "one periodic stack of amorphous Si₀.₆B₀.₄O₁.₈ and 4H-SiC(0001), with two interfaces", "formula": "B16C120H24O84Si144", "method": "Quenched from the melt with the learned potential PET-MAD, and partly relaxed in r²SCAN with the channel's inner planes held. The barriers use this stack's line-up, HSE06 edges for the channel, and dielectric-dependent PBE0 edges for the vibrating glass. The channel is two mirrored halves, whose backs are capped with hydrogen and face each other across a gap.", "check_against_measurements": {"summary": "Barriers for holes were compared with 18 photoemission values from three groups, mostly of simple oxides on GaN. A change of insulator within one group's values was 0.63 eV off, against 1.03 eV for predicting no change, but among the metal oxides alone it was hardly better than predicting no change. Barriers for electrons failed the same check (1.6 eV off, no better than no change), and oxynitrides, the interface's own dipole and the other properties are unchecked.", "properties": {"barrier for holes": {"bar": "missed, with an error in a change of 0.63 eV, where 0.5 was allowed and predicting no change gives 1.03", "least_change_taken_as_resolved": "0.65 eV"}}, "failed": {"barrier for electrons": "an error in a change of 1.63 eV, against a bar of 0.50 and 1.60 for predicting no change"}}, "known_limit": "Against 12 measured cases on GaN and SiC, ten of this method's conduction edges were within about 0.8 eV, as often high as low. MgO's was about 3 eV too low, and that of an oxide of Al and Ti 1.5 eV too high. So a change in the barrier for electrons between insulators was no better than predicting none.", "caveats": ["By our own rule, a cell is partly crystallised if its cations' strongest Bragg peak is over half a perfect crystal's. Glassy ones have 0.15 to 0.4 of it, and some lie between.", "The hybrid's gaps of these glasses can miss those of real films by about 2 eV either way. Silica's is 9.9 eV against a measured 8.9 (Afanas'ev and Stesmans, 2000), and MgO's barriers on GaN are 2.3 eV for holes and 0.1 for electrons, against a measured 1.2 and 2.8 (Supardan and colleagues, 2019)."], "against_photoemission": "This very pair wasn't compared. In the check's SiO₂ on 4H-SiC, the insulator's conduction edge over the channel's valence edge is 0.13 eV above one group's measured value, and the barrier for holes is 0.88 eV above one group's measured value. This design may miss by another amount.", "quench_ps": 13.8, "partly_crystallised": false, "strongest_bragg_peak_of_the_cations": 0.203, "barriers_ev": {"electrons": 3.257, "holes": 4.0}, "r2scan_gap_at_one_k_point_ev": 3.133, "largest_force_left_ev_angstrom": 0.091, "structure_from_learned_potential": {"lattice_angstrom": [[9.228, 5.328, 0.0], [-9.228, 5.328, 0.0], [0.0, 0.0, 46.301]], "sites_fractional": [["Si", 0.0009, 0.4961, 0.5923], ["Si", 0.1664, 0.8345, 0.5906], ["Si", 0.0004, 0.9977, 0.5916], ["Si", 0.1644, 0.3316, 0.5905], ["Si", 0.3363, 0.6773, 0.5949], ["Si", 0.3322, 0.1678, 0.5943], ["Si", 0.5069, 0.504, 0.5943], ["Si", 0.669, 0.8358, 0.5918], ["Si", 0.5088, 0.0126, 0.5934], ["Si", 0.6676, 0.3335, 0.5893], ["Si", 0.8362, 0.6684, 0.5897], ["Si", 0.8354, 0.1694, 0.5903], ["C", 0.1671, 0.6664, 0.5793], ["C", 0.3367, 0.0033, 0.5798], ["C", 0.1677, 0.1657, 0.5786], ["C", 0.3369, 0.5052, 0.5815], ["C", 0.5025, 0.8398, 0.5798], ["C", 0.4981, 0.3344, 0.5791], ["C", 0.6678, 0.6681, 0.5783], ["C", 0.8356, 0.0015, 0.5785], ["C", 0.6702, 0.1688, 0.5766], ["C", 0.8361, 0.5008, 0.5782], ["C", 0.0015, 0.8349, 0.5762], ["C", 0.0009, 0.3344, 0.5763], ["Si", 0.1668, 0.6661, 0.5379], ["Si", 0.3343, 0.0011, 0.5382], ["Si", 0.167, 0.166, 0.5377], ["Si", 0.3345, 0.5018, 0.5387], ["Si", 0.5, 0.8346, 0.5383], ["Si", 0.4986, 0.3334, 0.5379], ["Si", 0.6663, 0.6666, 0.5375], ["Si", 0.8338, 0.0002, 0.5375], ["Si", 0.667, 0.1664, 0.5367], ["Si", 0.8344, 0.5001, 0.5373], ["Si", 0.0003, 0.8338, 0.5366], ["Si", 0.9999, 0.3336, 0.5367], ["C", 0.1667, 0.5, 0.524], ["C", 0.3333, 0.8333, 0.524], ["C", 0.1667, 1.0, 0.524], ["C", 0.3333, 0.3333, 0.524], ["C", 0.5, 0.6667, 0.524], ["C", 0.5, 0.1667, 0.524], ["C", 0.6667, 0.5, 0.524], ["C", 0.8333, 0.8333, 0.524], ["C", 0.6667, 1.0, 0.524], ["C", 0.8333, 0.3333, 0.524], ["C", 0.0, 0.6667, 0.524], ["C", 0.0, 0.1667, 0.524], ["Si", 0.1667, 0.5, 0.4831], ["Si", 0.3333, 0.8333, 0.4831], ["Si", 0.1667, 1.0, 0.4831], ["Si", 0.3333, 0.3333, 0.4831], ["Si", 0.5, 0.6667, 0.4831], ["Si", 0.5, 0.1667, 0.4831], ["Si", 0.6667, 0.5, 0.4831], ["Si", 0.8333, 0.8333, 0.4831], ["Si", 0.6667, 1.0, 0.4831], ["Si", 0.8333, 0.3333, 0.4831], ["Si", 0.0, 0.6667, 0.4831], ["Si", 0.0, 0.1667, 0.4831], ["C", 0.1667, 0.6667, 0.4695], ["C", 0.3333, 0.0, 0.4695], ["C", 0.1667, 0.1667, 0.4695], ["C", 0.3333, 0.5, 0.4695], ["C", 0.5, 0.8333, 0.4695], ["C", 0.5, 0.3333, 0.4695], ["C", 0.6667, 0.6667, 0.4695], ["C", 0.8333, 0.0, 0.4695], ["C", 0.6667, 0.1667, 0.4695], ["C", 0.8333, 0.5, 0.4695], ["C", 0.0, 0.8333, 0.4695], ["C", 0.0, 0.3333, 0.4695], ["Si", 0.1667, 0.6667, 0.4287], ["Si", 0.3333, 0.0, 0.4287], ["Si", 0.1667, 0.1667, 0.4287], ["Si", 0.3333, 0.5, 0.4287], ["Si", 0.5, 0.8333, 0.4287], ["Si", 0.5, 0.3333, 0.4287], ["Si", 0.6667, 0.6667, 0.4287], ["Si", 0.8333, 0.0, 0.4287], ["Si", 0.6667, 0.1667, 0.4287], ["Si", 0.8333, 0.5, 0.4287], ["Si", 0.0, 0.8333, 0.4287], ["Si", 0.0, 0.3333, 0.4287], ["C", 1.0, 0.5, 0.4153], ["C", 0.1667, 0.8333, 0.4153], ["C", 0.0, 0.0, 0.4153], ["C", 0.1667, 0.3333, 0.4153], ["C", 0.3333, 0.6667, 0.4153], ["C", 0.3333, 0.1667, 0.4153], ["C", 0.5, 0.5, 0.4153], ["C", 0.6667, 0.8333, 0.4153], ["C", 0.5, 1.0, 0.4153], ["C", 0.6667, 0.3333, 0.4153], ["C", 0.8333, 0.6667, 0.4153], ["C", 0.8333, 0.1667, 0.4153], ["Si", 1.0, 0.5, 0.3743], ["Si", 0.1667, 0.8333, 0.3743], ["Si", 0.0, 0.0, 0.3743], ["Si", 0.1667, 0.3333, 0.3743], ["Si", 0.3333, 0.6667, 0.3743], ["Si", 0.3333, 0.1667, 0.3743], ["Si", 0.5, 0.5, 0.3743], ["Si", 0.6667, 0.8333, 0.3743], ["Si", 0.5, 1.0, 0.3743], ["Si", 0.6667, 0.3333, 0.3743], ["Si", 0.8333, 0.6667, 0.3743], ["Si", 0.8333, 0.1667, 0.3743], ["C", 0.1667, 0.6667, 0.3607], ["C", 0.3333, 0.0, 0.3607], ["C", 0.1667, 0.1667, 0.3607], ["C", 0.3333, 0.5, 0.3607], ["C", 0.5, 0.8333, 0.3607], ["C", 0.5, 0.3333, 0.3607], ["C", 0.6667, 0.6667, 0.3607], ["C", 0.8333, 0.0, 0.3607], ["C", 0.6667, 0.1667, 0.3607], ["C", 0.8333, 0.5, 0.3607], ["C", 0.0, 0.8333, 0.3607], ["C", 0.0, 0.3333, 0.3607], ["H", 0.1667, 0.6667, 0.3376], ["H", 0.3333, 0.0, 0.3376], ["H", 0.1667, 0.1667, 0.3376], ["H", 0.3333, 0.5, 0.3376], ["H", 0.5, 0.8333, 0.3376], ["H", 0.5, 0.3333, 0.3376], ["H", 0.6667, 0.6667, 0.3376], ["H", 0.8333, 0.0, 0.3376], ["H", 0.6667, 0.1667, 0.3376], ["H", 0.8333, 0.5, 0.3376], ["H", 0.0, 0.8333, 0.3376], ["H", 0.0, 0.3333, 0.3376], ["Si", 0.0012, 0.5041, 0.0011], ["Si", 0.1657, 0.8337, 0.0004], ["Si", 0.0072, 0.0066, 0.0011], ["Si", 0.1696, 0.3391, 0.0012], ["Si", 0.3347, 0.6684, 0.001], ["Si", 0.3282, 0.1672, 0.9996], ["Si", 0.4976, 0.5025, 0.9996], ["Si", 0.6732, 0.839, 0.9988], ["Si", 0.4972, 0.0027, 0.9988], ["Si", 0.6699, 0.34, 0.9982], ["Si", 0.8369, 0.6703, 0.0004], ["Si", 0.8319, 0.1645, 0.9987], ["C", 0.1691, 0.6696, 0.0144], ["C", 0.3317, 0.0018, 0.013], ["C", 0.1688, 0.1728, 0.0149], ["C", 0.335, 0.5034, 0.0152], ["C", 0.5035, 0.8378, 0.0123], ["C", 0.4997, 0.3346, 0.0117], ["C", 0.6677, 0.6688, 0.012], ["C", 0.8371, 0.0029, 0.0136], ["C", 0.6666, 0.1697, 0.0118], ["C", 0.8334, 0.5023, 0.0141], ["C", 0.0016, 0.837, 0.0142], ["C", 0.9982, 0.3337, 0.0124], ["Si", 0.1671, 0.6673, 0.0548], ["Si", 0.3329, 0.0002, 0.0541], ["Si", 0.1673, 0.1679, 0.055], ["Si", 0.3337, 0.5004, 0.0551], ["Si", 0.5009, 0.8344, 0.0539], ["Si", 0.4999, 0.3335, 0.0537], ["Si", 0.6667, 0.6671, 0.0539], ["Si", 0.8339, 0.0005, 0.0543], ["Si", 0.6666, 0.1674, 0.0536], ["Si", 0.8329, 0.5, 0.0545], ["Si", 0.0002, 0.8338, 0.0547], ["Si", 0.9992, 0.333, 0.0541], ["C", 0.1667, 0.5, 0.0679], ["C", 0.3333, 0.8333, 0.0679], ["C", 0.1667, 1.0, 0.0679], ["C", 0.3333, 0.3333, 0.0679], ["C", 0.5, 0.6667, 0.0679], ["C", 0.5, 0.1667, 0.0679], ["C", 0.6667, 0.5, 0.0679], ["C", 0.8333, 0.8333, 0.0679], ["C", 0.6667, 1.0, 0.0679], ["C", 0.8333, 0.3333, 0.0679], ["C", 0.0, 0.6667, 0.0679], ["C", 0.0, 0.1667, 0.0679], ["Si", 0.1667, 0.5, 0.1088], ["Si", 0.3333, 0.8333, 0.1088], ["Si", 0.1667, 1.0, 0.1088], ["Si", 0.3333, 0.3333, 0.1088], ["Si", 0.5, 0.6667, 0.1088], ["Si", 0.5, 0.1667, 0.1088], ["Si", 0.6667, 0.5, 0.1088], ["Si", 0.8333, 0.8333, 0.1088], ["Si", 0.6667, 1.0, 0.1088], ["Si", 0.8333, 0.3333, 0.1088], ["Si", 0.0, 0.6667, 0.1088], ["Si", 0.0, 0.1667, 0.1088], ["C", 0.1667, 0.6667, 0.1224], ["C", 0.3333, 0.0, 0.1224], ["C", 0.1667, 0.1667, 0.1224], ["C", 0.3333, 0.5, 0.1224], ["C", 0.5, 0.8333, 0.1224], ["C", 0.5, 0.3333, 0.1224], ["C", 0.6667, 0.6667, 0.1224], ["C", 0.8333, 0.0, 0.1224], ["C", 0.6667, 0.1667, 0.1224], ["C", 0.8333, 0.5, 0.1224], ["C", 0.0, 0.8333, 0.1224], ["C", 0.0, 0.3333, 0.1224], ["Si", 0.1667, 0.6667, 0.1632], ["Si", 0.3333, 0.0, 0.1632], ["Si", 0.1667, 0.1667, 0.1632], ["Si", 0.3333, 0.5, 0.1632], ["Si", 0.5, 0.8333, 0.1632], ["Si", 0.5, 0.3333, 0.1632], ["Si", 0.6667, 0.6667, 0.1632], ["Si", 0.8333, 0.0, 0.1632], ["Si", 0.6667, 0.1667, 0.1632], ["Si", 0.8333, 0.5, 0.1632], ["Si", 0.0, 0.8333, 0.1632], ["Si", 0.0, 0.3333, 0.1632], ["C", 1.0, 0.5, 0.1766], ["C", 0.1667, 0.8333, 0.1766], ["C", 0.0, 0.0, 0.1766], ["C", 0.1667, 0.3333, 0.1766], ["C", 0.3333, 0.6667, 0.1766], ["C", 0.3333, 0.1667, 0.1766], ["C", 0.5, 0.5, 0.1766], ["C", 0.6667, 0.8333, 0.1766], ["C", 0.5, 1.0, 0.1766], ["C", 0.6667, 0.3333, 0.1766], ["C", 0.8333, 0.6667, 0.1766], ["C", 0.8333, 0.1667, 0.1766], ["Si", 1.0, 0.5, 0.2175], ["Si", 0.1667, 0.8333, 0.2175], ["Si", 0.0, 0.0, 0.2175], ["Si", 0.1667, 0.3333, 0.2175], ["Si", 0.3333, 0.6667, 0.2175], ["Si", 0.3333, 0.1667, 0.2175], ["Si", 0.5, 0.5, 0.2175], ["Si", 0.6667, 0.8333, 0.2175], ["Si", 0.5, 1.0, 0.2175], ["Si", 0.6667, 0.3333, 0.2175], ["Si", 0.8333, 0.6667, 0.2175], ["Si", 0.8333, 0.1667, 0.2175], ["C", 0.1667, 0.6667, 0.2311], ["C", 0.3333, 0.0, 0.2311], ["C", 0.1667, 0.1667, 0.2311], ["C", 0.3333, 0.5, 0.2311], ["C", 0.5, 0.8333, 0.2311], ["C", 0.5, 0.3333, 0.2311], ["C", 0.6667, 0.6667, 0.2311], ["C", 0.8333, 0.0, 0.2311], ["C", 0.6667, 0.1667, 0.2311], ["C", 0.8333, 0.5, 0.2311], ["C", 0.0, 0.8333, 0.2311], ["C", 0.0, 0.3333, 0.2311], ["H", 0.1667, 0.6667, 0.2543], ["H", 0.3333, 0.0, 0.2543], ["H", 0.1667, 0.1667, 0.2543], ["H", 0.3333, 0.5, 0.2543], ["H", 0.5, 0.8333, 0.2543], ["H", 0.5, 0.3333, 0.2543], ["H", 0.6667, 0.6667, 0.2543], ["H", 0.8333, 0.0, 0.2543], ["H", 0.6667, 0.1667, 0.2543], ["H", 0.8333, 0.5, 0.2543], ["H", 0.0, 0.8333, 0.2543], ["H", 0.0, 0.3333, 0.2543], ["O", 0.4322, 0.7367, 0.8043], ["O", 0.2452, 0.4071, 0.7129], ["O", 0.2527, 0.5085, 0.6628], ["B", 0.6205, 0.5962, 0.7559], ["O", 0.6754, 0.5215, 0.8519], ["Si", 0.1472, 0.163, 0.7626], ["O", 0.0387, 0.2671, 0.8906], ["O", 0.665, 0.3215, 0.6239], ["O", 0.7494, 0.3781, 0.7159], ["O", 0.5649, 0.1856, 0.92], ["B", 0.6782, 0.8211, 0.6551], ["O", 0.1537, 0.5662, 0.8042], ["O", 0.0354, 0.0277, 0.966], ["O", 0.9882, 0.6421, 0.9185], ["O", 0.6978, 0.9301, 0.6737], ["B", 0.8599, 0.6996, 0.7763], ["O", 0.6229, 0.8948, 0.7291], ["O", 0.1282, 0.3065, 0.6246], ["O", 0.3314, 0.6487, 0.9657], ["O", 0.8794, 0.0181, 0.9188], ["O", 0.2923, 0.0512, 0.6759], ["O", 0.3834, 0.0556, 0.8673], ["O", 0.8536, 0.6812, 0.6248], ["B", 0.0504, 0.881, 0.7438], ["O", 0.8196, 0.1418, 0.9634], ["O", 0.6239, 0.9745, 0.9224], ["O", 0.1623, 0.1451, 0.923], ["Si", 0.0546, 0.9049, 0.8612], ["Si", 0.1932, 0.3586, 0.6805], ["Si", 0.5722, 0.4616, 0.88], ["Si", 0.6497, 0.9909, 0.7582], ["Si", 0.9965, 0.8223, 0.6383], ["O", 0.3244, 0.1667, 0.6297], ["Si", 0.0613, 0.7249, 0.6927], ["O", 0.7709, 0.1559, 0.7533], ["B", 0.9562, 0.5114, 0.9061], ["O", 0.1527, 0.8761, 0.884], ["O", 0.6487, 0.4587, 0.9102], ["Si", 0.5685, 0.8956, 0.6965], ["Si", 0.7594, 0.9987, 0.9419], ["O", 0.5026, 0.5636, 0.8858], ["O", 0.3362, 0.1839, 0.8297], ["O", 0.483, 0.2369, 0.7084], ["O", 0.6926, 0.9159, 0.7841], ["O", 0.1487, 0.1157, 0.7953], ["Si", 0.93, 0.289, 0.7597], ["Si", 0.3056, 0.6783, 0.6639], ["B", 0.3895, 0.178, 0.8564], ["B", 0.8957, 0.4493, 0.7163], ["O", 0.4986, 0.9982, 0.6954], ["Si", 0.5034, 0.0197, 0.9291], ["O", 0.2693, 0.4937, 0.8683], ["O", 0.9959, 0.9687, 0.6271], ["O", 0.1291, 0.9476, 0.8298], ["B", 0.0418, 0.4315, 0.8113], ["O", 0.3241, 0.9798, 0.7339], ["O", 0.4476, 0.2986, 0.873], ["B", 0.3651, 0.9155, 0.7547], ["O", 0.0023, 0.4668, 0.6278], ["O", 0.9914, 0.7975, 0.6721], ["O", 0.0439, 0.5153, 0.8848], ["B", 0.2989, 0.953, 0.8874], ["O", 0.6209, 0.4604, 0.6725], ["O", 0.8452, 0.1845, 0.6259], ["B", 0.1645, 0.1098, 0.9511], ["O", 0.2968, 0.155, 0.9644], ["O", 0.479, 0.0006, 0.964], ["O", 0.6979, 0.858, 0.9637], ["B", 0.2866, 0.1558, 0.6588], ["Si", 0.0012, 0.6678, 0.9525], ["Si", 0.6311, 0.3369, 0.6906], ["O", 0.3423, 0.7176, 0.6295], ["O", 0.0296, 0.3722, 0.838], ["Si", 0.3469, 0.45, 0.7411], ["O", 0.1446, 0.8129, 0.9649], ["Si", 0.9942, 0.3158, 0.6399], ["O", 0.0389, 0.0394, 0.8729], ["O", 0.2487, 0.2492, 0.6707], ["O", 0.9649, 0.5523, 0.6958], ["Si", 0.684, 0.349, 0.9279], ["O", 0.5211, 0.5304, 0.7343], ["O", 0.8415, 0.3836, 0.9156], ["O", 0.6799, 0.3593, 0.9631], ["O", 0.9705, 0.4167, 0.7361], ["O", 0.936, 0.3512, 0.7917], ["O", 0.2715, 0.7788, 0.7648], ["O", 0.1431, 0.8309, 0.6255], ["O", 0.8275, 0.6528, 0.8043], ["Si", 0.0283, 0.1189, 0.9016], ["O", 0.0041, 0.5268, 0.9662], ["Si", 0.2907, 0.6576, 0.7833], ["O", 0.3097, 0.507, 0.9183], ["B", 0.6174, 0.198, 0.6401], ["O", 0.062, 0.7965, 0.7232], ["O", 0.502, 0.9912, 0.7658], ["Si", 0.3293, 0.5056, 0.9522], ["O", 0.1889, 0.3599, 0.9658], ["O", 0.8981, 0.7648, 0.8579], ["O", 0.5744, 0.6281, 0.7809], ["O", 0.9889, 0.8182, 0.77], ["O", 0.6638, 0.6947, 0.6656], ["B", 0.362, 0.5228, 0.8907], ["Si", 0.769, 0.6746, 0.8351], ["O", 0.4417, 0.7384, 0.6857], ["Si", 0.0932, 0.4088, 0.8704], ["O", 0.2071, 0.741, 0.6776], ["B", 0.6076, 0.5567, 0.6552], ["O", 0.0999, 0.0266, 0.7406], ["O", 0.7622, 0.631, 0.7538], ["O", 0.0172, 0.2906, 0.6738], ["O", 0.5379, 0.0595, 0.6282], ["O", 0.6754, 0.7562, 0.8296], ["O", 0.5289, 0.5131, 0.6294], ["O", 0.6726, 0.8424, 0.6264], ["O", 0.8605, 0.6733, 0.9653], ["O", 0.4741, 0.5051, 0.9643], ["B", 0.2068, 0.0822, 0.8179], ["O", 0.3575, 0.9224, 0.9108], ["Si", 0.5942, 0.7617, 0.8005], ["Si", 0.3951, 0.0634, 0.7036], ["O", 0.3076, 0.2976, 0.7562], ["O", 0.6501, 0.2279, 0.6684], ["O", 0.3038, 0.55, 0.7604], ["O", 0.0389, 0.2259, 0.7583]]}, "structure_after_r2scan": {"lattice_angstrom": [[9.228, 5.328, 0.0], [-9.228, 5.328, 0.0], [0.0, 0.0, 46.301]], "sites_fractional": [["Si", 0.0007, 0.4936, 0.5923], ["Si", 0.1658, 0.8311, 0.5907], ["Si", 0.9999, 0.994, 0.5922], ["Si", 0.1635, 0.3283, 0.5904], ["Si", 0.3348, 0.6724, 0.5945], ["Si", 0.3315, 0.165, 0.5941], ["Si", 0.5051, 0.5004, 0.594], ["Si", 0.6682, 0.8326, 0.5921], ["Si", 0.5072, 0.0093, 0.5932], ["Si", 0.667, 0.3311, 0.5895], ["Si", 0.8354, 0.6652, 0.5898], ["Si", 0.8342, 0.1664, 0.5903], ["C", 0.1668, 0.6639, 0.5792], ["C", 0.3353, 0.0004, 0.5798], ["C", 0.1668, 0.1627, 0.5788], ["C", 0.3357, 0.5017, 0.5813], ["C", 0.5019, 0.8367, 0.5801], ["C", 0.4978, 0.3318, 0.5791], ["C", 0.6672, 0.6656, 0.5785], ["C", 0.835, 0.9986, 0.5789], ["C", 0.6694, 0.1665, 0.5766], ["C", 0.8355, 0.4981, 0.5783], ["C", 0.0009, 0.832, 0.5764], ["C", 0.0004, 0.3317, 0.5764], ["Si", 0.1665, 0.6656, 0.5379], ["Si", 0.334, 0.0005, 0.5382], ["Si", 0.1666, 0.1652, 0.5378], ["Si", 0.3342, 0.5009, 0.5387], ["Si", 0.5, 0.8342, 0.5384], ["Si", 0.4986, 0.3328, 0.538], ["Si", 0.6663, 0.6662, 0.5377], ["Si", 0.8339, 0.9997, 0.5377], ["Si", 0.667, 0.1661, 0.5368], ["Si", 0.8343, 0.4996, 0.5374], ["Si", 0.0001, 0.8335, 0.5368], ["Si", 0.9997, 0.3332, 0.5367], ["C", 0.1667, 0.5, 0.524], ["C", 0.3333, 0.8333, 0.524], ["C", 0.1667, 1.0, 0.524], ["C", 0.3333, 0.3333, 0.524], ["C", 0.5, 0.6667, 0.524], ["C", 0.5, 0.1667, 0.524], ["C", 0.6667, 0.5, 0.524], ["C", 0.8333, 0.8333, 0.524], ["C", 0.6667, 1.0, 0.524], ["C", 0.8333, 0.3333, 0.524], ["C", 0.0, 0.6667, 0.524], ["C", 0.0, 0.1667, 0.524], ["Si", 0.1667, 0.5, 0.4831], ["Si", 0.3333, 0.8333, 0.4831], ["Si", 0.1667, 1.0, 0.4831], ["Si", 0.3333, 0.3333, 0.4831], ["Si", 0.5, 0.6667, 0.4831], ["Si", 0.5, 0.1667, 0.4831], ["Si", 0.6667, 0.5, 0.4831], ["Si", 0.8333, 0.8333, 0.4831], ["Si", 0.6667, 1.0, 0.4831], ["Si", 0.8333, 0.3333, 0.4831], ["Si", 0.0, 0.6667, 0.4831], ["Si", 0.0, 0.1667, 0.4831], ["C", 0.1667, 0.6667, 0.4695], ["C", 0.3333, 0.0, 0.4695], ["C", 0.1667, 0.1667, 0.4695], ["C", 0.3333, 0.5, 0.4695], ["C", 0.5, 0.8333, 0.4695], ["C", 0.5, 0.3333, 0.4695], ["C", 0.6667, 0.6667, 0.4695], ["C", 0.8333, 0.0, 0.4695], ["C", 0.6667, 0.1667, 0.4695], ["C", 0.8333, 0.5, 0.4695], ["C", 0.0, 0.8333, 0.4695], ["C", 0.0, 0.3333, 0.4695], ["Si", 0.1667, 0.6667, 0.4287], ["Si", 0.3333, 0.0, 0.4287], ["Si", 0.1667, 0.1667, 0.4287], ["Si", 0.3333, 0.5, 0.4287], ["Si", 0.5, 0.8333, 0.4287], ["Si", 0.5, 0.3333, 0.4287], ["Si", 0.6667, 0.6667, 0.4287], ["Si", 0.8333, 0.0, 0.4287], ["Si", 0.6667, 0.1667, 0.4287], ["Si", 0.8333, 0.5, 0.4287], ["Si", 0.0, 0.8333, 0.4287], ["Si", 0.0, 0.3333, 0.4287], ["C", 1.0, 0.5, 0.4153], ["C", 0.1667, 0.8333, 0.4153], ["C", 0.0, 0.0, 0.4153], ["C", 0.1667, 0.3333, 0.4153], ["C", 0.3333, 0.6667, 0.4153], ["C", 0.3333, 0.1667, 0.4153], ["C", 0.5, 0.5, 0.4153], ["C", 0.6667, 0.8333, 0.4153], ["C", 0.5, 1.0, 0.4153], ["C", 0.6667, 0.3333, 0.4153], ["C", 0.8333, 0.6667, 0.4153], ["C", 0.8333, 0.1667, 0.4153], ["Si", 1.0, 0.5, 0.3743], ["Si", 0.1667, 0.8333, 0.3743], ["Si", 0.0, 0.0, 0.3743], ["Si", 0.1667, 0.3333, 0.3743], ["Si", 0.3333, 0.6667, 0.3743], ["Si", 0.3333, 0.1667, 0.3743], ["Si", 0.5, 0.5, 0.3743], ["Si", 0.6667, 0.8333, 0.3743], ["Si", 0.5, 1.0, 0.3743], ["Si", 0.6667, 0.3333, 0.3743], ["Si", 0.8333, 0.6667, 0.3743], ["Si", 0.8333, 0.1667, 0.3743], ["C", 0.1667, 0.6667, 0.3607], ["C", 0.3333, 0.0, 0.3607], ["C", 0.1667, 0.1667, 0.3607], ["C", 0.3333, 0.5, 0.3607], ["C", 0.5, 0.8333, 0.3607], ["C", 0.5, 0.3333, 0.3607], ["C", 0.6667, 0.6667, 0.3607], ["C", 0.8333, 0.0, 0.3607], ["C", 0.6667, 0.1667, 0.3607], ["C", 0.8333, 0.5, 0.3607], ["C", 0.0, 0.8333, 0.3607], ["C", 0.0, 0.3333, 0.3607], ["H", 0.1667, 0.6667, 0.3376], ["H", 0.3333, 0.0, 0.3376], ["H", 0.1667, 0.1667, 0.3376], ["H", 0.3333, 0.5, 0.3376], ["H", 0.5, 0.8333, 0.3376], ["H", 0.5, 0.3333, 0.3376], ["H", 0.6667, 0.6667, 0.3376], ["H", 0.8333, 0.0, 0.3376], ["H", 0.6667, 0.1667, 0.3376], ["H", 0.8333, 0.5, 0.3376], ["H", 0.0, 0.8333, 0.3376], ["H", 0.0, 0.3333, 0.3376], ["Si", 0.9983, 0.5006, 0.0012], ["Si", 0.1625, 0.8302, 0.0001], ["Si", 0.0043, 0.0035, 0.0013], ["Si", 0.1666, 0.3362, 0.0014], ["Si", 0.3319, 0.6658, 0.0011], ["Si", 0.3257, 0.1645, 0.9996], ["Si", 0.4948, 0.4997, 0.9995], ["Si", 0.6698, 0.8361, 0.9991], ["Si", 0.4938, 0.9989, 0.9989], ["Si", 0.6661, 0.3363, 0.9986], ["Si", 0.8339, 0.6671, 0.0004], ["Si", 0.829, 0.1616, 0.9988], ["C", 0.1666, 0.6669, 0.0143], ["C", 0.329, 0.999, 0.0129], ["C", 0.1665, 0.1703, 0.0149], ["C", 0.3326, 0.501, 0.0152], ["C", 0.5007, 0.8351, 0.0124], ["C", 0.497, 0.3323, 0.0118], ["C", 0.6651, 0.6662, 0.012], ["C", 0.8347, 0.0003, 0.0136], ["C", 0.6638, 0.1666, 0.0118], ["C", 0.8306, 0.4991, 0.0142], ["C", 0.999, 0.8342, 0.0142], ["C", 0.9955, 0.3309, 0.0125], ["Si", 0.1669, 0.6669, 0.0547], ["Si", 0.3322, 0.9995, 0.054], ["Si", 0.1669, 0.1676, 0.0549], ["Si", 0.3333, 0.5, 0.055], ["Si", 0.5004, 0.8338, 0.0539], ["Si", 0.4992, 0.3329, 0.0536], ["Si", 0.6663, 0.6665, 0.0538], ["Si", 0.8336, 0.0, 0.0543], ["Si", 0.6661, 0.1667, 0.0535], ["Si", 0.8324, 0.4995, 0.0545], ["Si", 0.9998, 0.8334, 0.0546], ["Si", 0.9987, 0.3324, 0.0541], ["C", 0.1667, 0.5, 0.0679], ["C", 0.3333, 0.8333, 0.0679], ["C", 0.1667, 1.0, 0.0679], ["C", 0.3333, 0.3333, 0.0679], ["C", 0.5, 0.6667, 0.0679], ["C", 0.5, 0.1667, 0.0679], ["C", 0.6667, 0.5, 0.0679], ["C", 0.8333, 0.8333, 0.0679], ["C", 0.6667, 1.0, 0.0679], ["C", 0.8333, 0.3333, 0.0679], ["C", 0.0, 0.6667, 0.0679], ["C", 0.0, 0.1667, 0.0679], ["Si", 0.1667, 0.5, 0.1088], ["Si", 0.3333, 0.8333, 0.1088], ["Si", 0.1667, 1.0, 0.1088], ["Si", 0.3333, 0.3333, 0.1088], ["Si", 0.5, 0.6667, 0.1088], ["Si", 0.5, 0.1667, 0.1088], ["Si", 0.6667, 0.5, 0.1088], ["Si", 0.8333, 0.8333, 0.1088], ["Si", 0.6667, 1.0, 0.1088], ["Si", 0.8333, 0.3333, 0.1088], ["Si", 0.0, 0.6667, 0.1088], ["Si", 0.0, 0.1667, 0.1088], ["C", 0.1667, 0.6667, 0.1224], ["C", 0.3333, 0.0, 0.1224], ["C", 0.1667, 0.1667, 0.1224], ["C", 0.3333, 0.5, 0.1224], ["C", 0.5, 0.8333, 0.1224], ["C", 0.5, 0.3333, 0.1224], ["C", 0.6667, 0.6667, 0.1224], ["C", 0.8333, 0.0, 0.1224], ["C", 0.6667, 0.1667, 0.1224], ["C", 0.8333, 0.5, 0.1224], ["C", 0.0, 0.8333, 0.1224], ["C", 0.0, 0.3333, 0.1224], ["Si", 0.1667, 0.6667, 0.1632], ["Si", 0.3333, 0.0, 0.1632], ["Si", 0.1667, 0.1667, 0.1632], ["Si", 0.3333, 0.5, 0.1632], ["Si", 0.5, 0.8333, 0.1632], ["Si", 0.5, 0.3333, 0.1632], ["Si", 0.6667, 0.6667, 0.1632], ["Si", 0.8333, 0.0, 0.1632], ["Si", 0.6667, 0.1667, 0.1632], ["Si", 0.8333, 0.5, 0.1632], ["Si", 0.0, 0.8333, 0.1632], ["Si", 0.0, 0.3333, 0.1632], ["C", 1.0, 0.5, 0.1766], ["C", 0.1667, 0.8333, 0.1766], ["C", 0.0, 0.0, 0.1766], ["C", 0.1667, 0.3333, 0.1766], ["C", 0.3333, 0.6667, 0.1766], ["C", 0.3333, 0.1667, 0.1766], ["C", 0.5, 0.5, 0.1766], ["C", 0.6667, 0.8333, 0.1766], ["C", 0.5, 1.0, 0.1766], ["C", 0.6667, 0.3333, 0.1766], ["C", 0.8333, 0.6667, 0.1766], ["C", 0.8333, 0.1667, 0.1766], ["Si", 1.0, 0.5, 0.2175], ["Si", 0.1667, 0.8333, 0.2175], ["Si", 0.0, 0.0, 0.2175], ["Si", 0.1667, 0.3333, 0.2175], ["Si", 0.3333, 0.6667, 0.2175], ["Si", 0.3333, 0.1667, 0.2175], ["Si", 0.5, 0.5, 0.2175], ["Si", 0.6667, 0.8333, 0.2175], ["Si", 0.5, 1.0, 0.2175], ["Si", 0.6667, 0.3333, 0.2175], ["Si", 0.8333, 0.6667, 0.2175], ["Si", 0.8333, 0.1667, 0.2175], ["C", 0.1667, 0.6667, 0.2311], ["C", 0.3333, 0.0, 0.2311], ["C", 0.1667, 0.1667, 0.2311], ["C", 0.3333, 0.5, 0.2311], ["C", 0.5, 0.8333, 0.2311], ["C", 0.5, 0.3333, 0.2311], ["C", 0.6667, 0.6667, 0.2311], ["C", 0.8333, 0.0, 0.2311], ["C", 0.6667, 0.1667, 0.2311], ["C", 0.8333, 0.5, 0.2311], ["C", 0.0, 0.8333, 0.2311], ["C", 0.0, 0.3333, 0.2311], ["H", 0.1667, 0.6667, 0.2543], ["H", 0.3333, 0.0, 0.2543], ["H", 0.1667, 0.1667, 0.2543], ["H", 0.3333, 0.5, 0.2543], ["H", 0.5, 0.8333, 0.2543], ["H", 0.5, 0.3333, 0.2543], ["H", 0.6667, 0.6667, 0.2543], ["H", 0.8333, 0.0, 0.2543], ["H", 0.6667, 0.1667, 0.2543], ["H", 0.8333, 0.5, 0.2543], ["H", 0.0, 0.8333, 0.2543], ["H", 0.0, 0.3333, 0.2543], ["O", 0.4139, 0.711, 0.8046], ["O", 0.2318, 0.387, 0.7136], ["O", 0.2577, 0.4951, 0.6636], ["B", 0.6019, 0.5669, 0.7576], ["O", 0.6541, 0.4981, 0.8528], ["Si", 0.1213, 0.1237, 0.7615], ["O", 0.0305, 0.2505, 0.8899], ["O", 0.6643, 0.3177, 0.6243], ["O", 0.7392, 0.3733, 0.716], ["O", 0.5489, 0.1756, 0.9205], ["B", 0.6784, 0.8111, 0.6554], ["O", 0.1343, 0.5487, 0.8046], ["O", 0.0323, 0.023, 0.9662], ["O", 0.9795, 0.6299, 0.9186], ["O", 0.7011, 0.9187, 0.6747], ["B", 0.8421, 0.6671, 0.7777], ["O", 0.613, 0.8734, 0.7295], ["O", 0.1256, 0.301, 0.6246], ["O", 0.328, 0.6452, 0.9658], ["O", 0.8718, 0.0068, 0.9194], ["O", 0.2924, 0.0381, 0.6746], ["O", 0.3622, 0.0528, 0.8692], ["O", 0.8533, 0.6755, 0.625], ["B", 0.0327, 0.8398, 0.7445], ["O", 0.8154, 0.1371, 0.9634], ["O", 0.6198, 0.9729, 0.9222], ["O", 0.1563, 0.135, 0.9229], ["Si", 0.0382, 0.8803, 0.8621], ["Si", 0.1866, 0.3431, 0.6807], ["Si", 0.5502, 0.4486, 0.8809], ["Si", 0.6321, 0.9671, 0.7587], ["Si", 0.9963, 0.8142, 0.6389], ["O", 0.3242, 0.1638, 0.6296], ["Si", 0.0525, 0.6983, 0.6923], ["O", 0.7491, 0.1341, 0.7543], ["B", 0.9421, 0.4979, 0.9064], ["O", 0.1404, 0.8519, 0.8838], ["O", 0.6269, 0.4443, 0.9108], ["Si", 0.568, 0.8826, 0.6965], ["Si", 0.7529, 0.9933, 0.9422], ["O", 0.4925, 0.5613, 0.8858], ["O", 0.2987, 0.169, 0.8315], ["O", 0.4723, 0.2151, 0.7099], ["O", 0.674, 0.8928, 0.7848], ["O", 0.1181, 0.0829, 0.7949], ["Si", 0.9149, 0.2589, 0.7583], ["Si", 0.3036, 0.6632, 0.6637], ["B", 0.3576, 0.169, 0.858], ["B", 0.8842, 0.4269, 0.7151], ["O", 0.5023, 0.9886, 0.6952], ["Si", 0.4944, 0.0107, 0.9293], ["O", 0.2565, 0.4841, 0.8686], ["O", 0.9963, 0.9615, 0.6277], ["O", 0.1079, 0.9231, 0.8302], ["B", 0.0309, 0.4092, 0.8111], ["O", 0.308, 0.9439, 0.731], ["O", 0.4131, 0.292, 0.874], ["B", 0.3481, 0.8827, 0.7527], ["O", 0.0035, 0.4637, 0.6278], ["O", 0.9908, 0.7817, 0.6725], ["O", 0.0262, 0.4958, 0.8848], ["B", 0.2855, 0.9403, 0.8879], ["O", 0.5946, 0.4416, 0.6737], ["O", 0.8427, 0.1813, 0.6259], ["B", 0.1609, 0.1043, 0.9513], ["O", 0.2936, 0.1515, 0.9644], ["O", 0.4721, 0.9915, 0.964], ["O", 0.6908, 0.8533, 0.9639], ["B", 0.2832, 0.144, 0.6584], ["Si", 0.9959, 0.6604, 0.9525], ["Si", 0.6161, 0.3235, 0.6915], ["O", 0.3377, 0.7032, 0.6295], ["O", 0.0163, 0.3532, 0.8381], ["Si", 0.3259, 0.4154, 0.7424], ["O", 0.1391, 0.806, 0.9647], ["Si", 0.9921, 0.3111, 0.6397], ["O", 0.026, 0.016, 0.8742], ["O", 0.2369, 0.2287, 0.6714], ["O", 0.9593, 0.5241, 0.6937], ["Si", 0.668, 0.3387, 0.9284], ["O", 0.5007, 0.4962, 0.7365], ["O", 0.8241, 0.373, 0.9157], ["O", 0.6708, 0.3522, 0.9634], ["O", 0.9528, 0.3848, 0.7345], ["O", 0.9363, 0.3217, 0.7906], ["O", 0.2576, 0.7445, 0.7624], ["O", 0.1424, 0.8243, 0.6257], ["O", 0.809, 0.6246, 0.8059], ["Si", 0.0199, 0.1037, 0.9019], ["O", 0.9993, 0.5204, 0.9663], ["Si", 0.2727, 0.6289, 0.7835], ["O", 0.3004, 0.501, 0.9185], ["B", 0.613, 0.1931, 0.6401], ["O", 0.0421, 0.7532, 0.7241], ["O", 0.4813, 0.9626, 0.7651], ["Si", 0.3239, 0.5014, 0.9524], ["O", 0.1844, 0.3556, 0.966], ["O", 0.8807, 0.7405, 0.8591], ["O", 0.5587, 0.6057, 0.782], ["O", 0.9745, 0.7792, 0.771], ["O", 0.6625, 0.6831, 0.6654], ["B", 0.3507, 0.5174, 0.8908], ["Si", 0.7514, 0.651, 0.8363], ["O", 0.442, 0.7282, 0.6848], ["Si", 0.0803, 0.3936, 0.8704], ["O", 0.2026, 0.7214, 0.6781], ["B", 0.5964, 0.5435, 0.6554], ["O", 0.0806, 0.9848, 0.7408], ["O", 0.7431, 0.6009, 0.7554], ["O", 0.0133, 0.2833, 0.6734], ["O", 0.535, 0.0551, 0.628], ["O", 0.6604, 0.7351, 0.8303], ["O", 0.5234, 0.5043, 0.6292], ["O", 0.6711, 0.8361, 0.6269], ["O", 0.8563, 0.6674, 0.9652], ["O", 0.4689, 0.5008, 0.9642], ["B", 0.1775, 0.0589, 0.8186], ["O", 0.35, 0.9114, 0.9106], ["Si", 0.5772, 0.7389, 0.8014], ["Si", 0.3893, 0.0435, 0.7027], ["O", 0.2824, 0.2578, 0.7553], ["O", 0.6403, 0.2205, 0.6687], ["O", 0.2806, 0.5084, 0.7634], ["O", 0.0115, 0.1823, 0.7545]]}, "definitions": "The barrier for holes is the channel's valence edge less the insulator's, and that for electrons is the insulator's conduction edge less the channel's. By our own rule, the glass's valence edge passes over one filled level for every 20 anions, which in oxides usually puts it 0.2 to 0.7 eV under the highest, and with nitrogen can put it further. Its conduction edge passes over up to as many empty levels that are spread over fewer than ten atoms.", "run_times": ["r²SCAN and HSE06 on the channel's crystal (8 atoms): 8 s on 16 vCPUs (Intel Xeon).", "melt, quench and vibrations of the glass with PET-MAD, 6 runs (126 atoms): 2,717 to 3,313 s each on 4 vCPUs (AMD EPYC).", "r²SCAN relaxation of the glass in the DFT code, 6 runs (126 atoms): 132 to 753 s each on 16 vCPUs (AMD EPYC, Intel Xeon).", "levels of the glass in the DFT code, once with HSE06 and twice with dielectric-dependent PBE0, 6 runs (126 atoms): 256 to 640 s each on 16 vCPUs (AMD EPYC, Intel Xeon).", "melt and quench of the insulator on the channel with PET-MAD, 10 runs (292 atoms): 776 to 1,796 s each on 16 vCPUs (AMD EPYC, Intel Xeon).", "r²SCAN relaxation of the stack in the DFT code, 10 runs (388 atoms): 142 to 260 s each on 16 vCPUs (AMD EPYC, Intel Xeon)."]}